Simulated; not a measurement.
{"step": "Al(CH3)3* → Al(CH3)2* + CH3*", "covered_by": "acac*, 4 in the cell, or 2.2 a nm²", "abbreviations": {"acac": "acetylacetonate, C5H7O2"}, "face": "θ-CuAl₂(001)", "about": "Part of a network of reactions for the thermal atomic layer deposition of CuAl2 on itself. The slab was cut from the crystal at rev-vdW-DF2's lattice (a = 6.044, c = 4.870 Å), and is 7.1 Å thick, with its lowest 55% of atoms held and Al outermost. In rev-vdW-DF2 it had the lowest surface energy of 29 endings of 9 low-index faces that aren't polar, each in its smallest cell, at chemical potentials midway between those of the film's equilibria with its two neighbouring solids. In rev-vdW-DF2's tests of this slab with Cl, CO and an adatom, a finer k-mesh than the energies' moved an energy of adsorption by up to 0.07 eV (5.8%), a wider cell (where the site was the same) by 0.02 eV (1.8%), and more held layers by 0.10 eV (8.0%), where the percentages are of those energies' mean size. The film is taken to be this form of the crystal, though it may grow in another, or be amorphous.", "method": "Plane-wave PAW DFT in our DFT code. rev-vdW-DF2 made the structures and vibrations, from starts that learned potentials proposed, and r²SCAN+rVV10, optB88-vdW and RPBE are single points on those structures. optB88-vdW is close kin to rev-vdW-DF2, so their agreement shows little. RPBE has no dispersion, so it binds large fragments too weakly, to the slab and to each other. A star marks what is adsorbed. Energies are electronic, with no zero-point energy unless they say so. PET-MAD ran with D3 dispersion. The slab is Al80Cu30, with its lowest 60 atoms held, in a cell of 1.83 nm² by 27.5 Å, with a dipole correction. Its k-mesh is 2×2 shifted for structures and 3×3 for energies, which are extrapolated from a Gaussian smearing of 0.2 eV. Each energy had a search for lower electronic states. rev-vdW-DF2's also tested for a magnet, and the other methods have spin only where it found one. In a bond or a structure the slab's atoms are marked (s) and the layer's (l), and z is from the slab's highest atom under the layer alone. Atoms count as bonded within 1.22 times the sum of their covalent radii plus 0.1 Å, and hollows of different stacking aren't told apart. Wavenumbers are with the slab held still, so by the reduced mass the stretch of a bond to one of its atoms is too low, by up to about half where that atom is much the lighter. The layer is held still too, so the stretch of a heavy atom's bond to one of its light atoms can be several times too low. The layer's copies are spectators, and whatever the equation names is added to them. Every structure has that same count, which stay whole on the slab but are arranged anew, and its energy is taken against the layer alone, as its own search arranged it, which needn't be the lowest way. What is added can squeeze the spectators into the rest of a small cell, which can cost more than on a wide face at this coverage. Only a metal atom that is added, bare or in a complex, may bond to spectators, and not if one of its ligands is their like. Any other bond to one counts as another species, and so as another step. Whether such a layer would form, or last at a process's temperature, isn't tested here. Each reactant and product is at its lowest found, in a cell of its own with the whole layer. But Al(CH3)3* was sought by landing the free molecule, so a lower form may lie behind a barrier. A path may pass through such a form, and the values still count from the given one.", "the_layer_alone_in_rev-vdW-DF2": {"copies_by_their_bonds": {"C to 1 Al; O to 1 Al; O to 2 Al": 4}}, "search": "The learned potential PET-MAD began 18 scans and 40 guesses with the bonds half made, tried tops in 64 further arrangements of the spectators, and refined the lowest. DFT tried 3 of its lowest paths, and a lower one may exist. Moves between sites, of the spectators too, are taken to be faster than the step.", "known_errors": ["Against 15 barriers of small molecules on Ru, Rh, Ir and NiAl, derived from measurements (three are those of functionals that match molecular beams, one of them RPBE), the mean absolute error was 0.41 eV (46% of the mean size) in rev-vdW-DF2, 0.50 (55%) in r²SCAN+rVV10, 0.35 (39%) in optB88-vdW and 0.16 (18%) in RPBE. On average rev-vdW-DF2 put the 7 from the gas 0.56 eV (77%) too low, the 5 splittings on the surface 0.29 eV (31%) too low and the 3 recombinations 0.28 eV (22%) too high. In rev-vdW-DF2, 29 differences between them of over 0.2 eV (0.87 on average) were 58% off, and 86% had the right sign. So rev-vdW-DF2 missed our pass mark (0.2 eV and 25%, with differences under 50% off and 85% right in sign). RPBE met it. Trends between faces are barely tested. No measured case had a halogen, a precursor or a large ligand, or was on Mo or a silicide.", "In all 26 whole reactions that were checked against tabulated enthalpies (of metal halides, carbonyls and RuO₄), all four methods put the way from the gaseous precursor to the film too far uphill, by a mean 1.6 to 1.9 eV a molecule (47% to 57% of the mean size). Their spread doesn't show this error, and how it's shared among the steps is unknown.", "That check is of clean faces. Among spectators only two values were checked, water's binding among O on Ru and CO's barrier to burning among O on Rh (with 0.44 of a layer, against the measured 0.5), and the mean absolute error was 0.18 eV (20% of the mean size) in rev-vdW-DF2, 0.33 (37%) in r²SCAN+rVV10, 0.18 (21%) in optB88-vdW and 0.27 (30%) in RPBE. These are too few for a pass.", "A lower arrangement may exist. A fragment that is no step's reactant has seldom had such a start.", "Of 161 random states and tops on covered faces, a search twice as long from another seed found one lower by over 0.1 eV for 29 (18%), by 1.12 eV at most, and only a higher one for 25. It found one for 1 of the 2 that had none.", "In 14 random cases with no spin in the narrower cells, VASP's r²SCAN+rVV10 gave the saddles' heights over their two ends within 0.008 eV of this program's on average (1.0% of their mean size), and 0.04 eV at worst."], "outcome": "The top is a saddle that was converged on DFT's forces, with a negative curvature along its mode. DFT relaxations from its two sides gave the structures before and after it. Those could stop at 0.05 eV/Å, so either may be a shelf and no true minimum.", "top_above_the_reactants_eV": {"covered": {"rev-vdW-DF2": 0.96, "r²SCAN+rVV10": 0.82, "optB88-vdW": 1.11, "RPBE": 1.52, "range": "0.70 eV, 63% of their mean size (0.29 eV without RPBE)"}, "clean": {"rev-vdW-DF2": 0.16, "r²SCAN+rVV10": 0.1, "optB88-vdW": 0.23, "RPBE": 0.29}}, "top_above_the_free_molecule_eV": {"covered": {"rev-vdW-DF2": 0.5, "r²SCAN+rVV10": 0.33, "optB88-vdW": 0.49, "RPBE": 1.84, "range": "1.51 eV, 191% of their mean size (0.17 eV without RPBE)", "signs": "agree"}, "clean": {"rev-vdW-DF2": -0.82, "r²SCAN+rVV10": -1.03, "optB88-vdW": -0.8, "RPBE": 0.08}}, "top_above_the_products_eV": {"covered": {"rev-vdW-DF2": 1.53, "r²SCAN+rVV10": 1.57, "optB88-vdW": 1.8, "RPBE": 0.88, "range": "0.92 eV, 64% of their mean size (0.27 eV without RPBE)"}, "clean": {"rev-vdW-DF2": 0.23, "r²SCAN+rVV10": 0.16, "optB88-vdW": 0.25, "RPBE": 0.38}}, "reaction_energy_eV": {"covered": {"rev-vdW-DF2": -0.57, "r²SCAN+rVV10": -0.74, "optB88-vdW": -0.69, "RPBE": 0.64, "range": "1.38 eV, 209% of their mean size (0.17 eV without RPBE)", "signs": "differ, but only by RPBE's"}, "clean": {"rev-vdW-DF2": -0.06, "r²SCAN+rVV10": -0.05, "optB88-vdW": -0.02, "RPBE": -0.09}}, "rise_of_the_top_from_the_clean_face_eV": {"rev-vdW-DF2": 1.32, "r²SCAN+rVV10": 1.36, "optB88-vdW": 1.28, "RPBE": 1.76, "range": "0.48 eV, 34% of their mean size (0.08 eV without RPBE)", "signs": "agree"}, "rates": {"about": "By transition-state theory, at kT/h over the highest in free energy of the top and the two sides, with no tunnelling, diffusion or count of equivalent paths. Where two fragments meet, a constant is per site, and is to be multiplied by both coverages. The adsorbate's atoms vibrate harmonically on a rigid slab, with imaginary modes and those under 50 cm⁻¹ raised to that, which understates the entropy of what is loosely bound. They leave out the layer's own vibrations and the entropy of its arrangements.", "°C": [200, 300, 400], "forward": {"rev-vdW-DF2_zero_point_change_to_the_top_eV": 0.02, "rev-vdW-DF2_prefactor_over_the_top_at_300_°C_per_s": "4.9e+09", "log10_rate_constant_per_s": {"rev-vdW-DF2": [-0.8, 1.0, 2.3], "r²SCAN+rVV10": [0.7, 2.2, 3.3], "optB88-vdW": [-2.4, -0.3, 1.1], "RPBE": [-6.7, -3.9, -1.9], "range": [7.4, 6.1, 5.2], "range_without_RPBE": [3.1, 2.5, 2.2]}}, "backward": {"rev-vdW-DF2_zero_point_change_to_the_top_eV": -0.02, "rev-vdW-DF2_prefactor_over_the_top_at_300_°C_per_s": "2.4e+12", "log10_rate_constant_per_s": {"rev-vdW-DF2": [-3.7, -0.9, 1.1], "r²SCAN+rVV10": [-4.2, -1.3, 0.8], "optB88-vdW": [-6.7, -3.3, -1.0], "RPBE": [3.2, 4.8, 6.0], "range": [9.9, 8.1, 7.0], "range_without_RPBE": [3.0, 2.4, 2.1]}}, "from_the_gas": {"about": "Of an ideal gas that is trapped at every collision, and then either leaves or takes this step, on 15 sites a nm². It assumes a free way to where the path begins, which may be a ready hole in the layer, so the real chance may be orders of magnitude lower.", "collisions_per_site_and_s_at_10_Pa": [9500.0, 8600.0, 8000.0], "log10_chance_per_collision_if_the_way_in_is_free": {"rev-vdW-DF2": [-12.6, -11.5, -10.7], "r²SCAN+rVV10": [-10.7, -9.9, -9.3], "optB88-vdW": [-12.4, -11.3, -10.5], "RPBE": [-26.9, -23.3, -20.7], "range": [16.2, 13.4, 11.4], "range_without_RPBE": [1.9, 1.6, 1.4]}}}, "in_rev-vdW-DF2": {"apart": {"Al(CH3)3*": "it lies clear of the slab", "Al(CH3)2*": "Al to 2 Al; Al to a spectator's O", "CH3*": "C to 1 Al"}, "along_the_path": {"before": {"eV_against_the_top_on_the_structures_mesh": -0.16, "parting_Al1–C10_Å": 2.1, "bonded": "Al to 3 Al and 1 Cu; C to 1 Al (×2)"}, "top": {"eV_against_the_top_on_the_structures_mesh": 0.0, "parting_Al1–C10_Å": 2.79, "bonded": "Al to 4 Al and 1 Cu; C to 1 Al (×2)"}, "after": {"eV_against_the_top_on_the_structures_mesh": -0.01, "parting_Al1–C10_Å": 3.14, "bonded": "Al to 4 Al and 1 Cu; C to 1 Al (×2)"}}, "at_the_top": {"bonds_to_the_slab_Å": {"Al1–Cu(s)": [2.5], "Al1–Al(s)": [2.68, 2.76, 2.96, 3.12], "C6–Al(s)": [2.33], "C10–Al(s)": [2.06]}, "own_bonds_Å": {"Al1–C2": 1.98, "Al1–C6": 2.08}, "bader_charge_e": "not given, as its basins were doubtful", "work_function_eV": {"the_layer_alone": 3.61, "with_it": 3.41}, "wavenumbers_cm-1": "78i 97 108 138 153 160 166 176 196 225 262 282 411 475 553 567 609 625 648 657 687 1152 1153 1218 1360 1371 1384 1391 1394 1405 2904 2909 2928 2957 2986 3000 3012 3028 3036", "to_the_nearest_spectators_Å": ["H3–H(l) 2.21", "H5–H(l) 2.39", "H8–O(l) 2.46"], "structure_Å": "Al1 0.00 0.00 1.31; C2 0.95 0.65 2.92; H3 1.52 1.57 2.78; H4 0.24 0.80 3.75; H5 1.67 -0.14 3.22; C6 -1.09 -1.61 2.05; H7 -0.23 -1.88 2.71; H8 -1.38 -2.61 1.70; H9 -1.91 -1.24 2.68; C10 -2.07 1.71 2.08; H11 -1.36 2.44 2.50; H12 -3.08 2.13 2.19; H13 -2.06 0.80 2.69; Cu(s) -0.14 0.38 -1.16; Al(s) -2.00 1.75 0.02; Al(s) 1.50 2.16 -0.37; Al(s) -1.66 -1.46 -0.20; Al(s) 1.80 -1.29 -0.34; H(l) 1.70 3.71 2.21; H(l) 3.98 0.44 3.32; O(l) -3.79 -3.16 1.69"}}, "notes": ["Al(CH3)3* is bound differently on the clean face (Al to 2 Al; C to 1 Al), so the two faces' values are of unlike states.", "Some of the clean face's values are from a cell of another width.", "In RPBE the reactant lies above the free molecule at this structure, so barriers and rates from that state mean little there."], "doubts": ["Some of these results are doubtful; see the notes after them."], "notes_on_the_results": {"doubts": ["Al(CH3)2*, with the layer, moves an atom of the slab by about 1.0 Å, so it doesn't simply lie on the face as that was cut.", "CH3*, with the layer, moves an atom of the slab by about 0.82 Å, so it doesn't simply lie on the face as that was cut.", "In rev-vdW-DF2 the minimum just after the top is shallow, and lies about 1.51 eV above the products' own states. The way on from there wasn't followed, so the barrier may be too low."]}, "run_times": ["a search for a fragment's layers with the learned potential PET-MAD (250 atoms): 6,349 s on 16 vCPUs (AMD EPYC).", "anneals by molecular dynamics, and relaxations with a learned potential, and not DFT (166 atoms): 135 s on one shared H100.", "relaxations with a learned potential, and not DFT (166 atoms): 4 s on one shared H100.", "rev-vdW-DF2 relaxation of a slab in our DFT code, 5 runs (166 atoms): 133 to 1,455 s each on 16 vCPUs (AMD EPYC, Intel Xeon).", "rev-vdW-DF2 single point on a slab in our DFT code, with a search for lower electronic states, 3 runs (166 to 179 atoms): 69 to 719 s each on 16 vCPUs (AMD EPYC, Intel Xeon).", "a search for a fragment's poses with the learned potential PET-MAD (123 atoms): 1,104 s on 16 vCPUs (AMD EPYC).", "a search for a step's saddles with the learned potential PET-MAD, 2 runs (123 to 179 atoms): 968 to 2,834 s each on 16 vCPUs (AMD EPYC).", "a search for a fragment's poses among spectators with the learned potential PET-MAD (179 atoms): 2,686 s on 16 vCPUs (Intel Xeon).", "rev-vdW-DF2 search for a saddle and its ends in our DFT code, with the learned potential PET-MAD choosing the steps (179 atoms): 1,566 s on 16 vCPUs (Intel Xeon).", "r²SCAN+rVV10 single point on a slab in our DFT code, with a search for lower electronic states, 2 runs (166 to 179 atoms): 267 to 646 s each on 16 vCPUs (AMD EPYC, Intel Xeon).", "optB88-vdW single point on a slab in our DFT code, with a search for lower electronic states, 2 runs (166 to 179 atoms): 76 to 138 s each on 16 vCPUs (AMD EPYC).", "RPBE single point on a slab in our DFT code, with a search for lower electronic states, 2 runs (166 to 179 atoms): 63 to 84 s each on 16 vCPUs (AMD EPYC).", "rev-vdW-DF2 force constants of an adsorbate by finite differences in our DFT code, 3 runs (179 atoms): 892 to 2,183 s each on 16 vCPUs (AMD EPYC, Intel Xeon)."]}